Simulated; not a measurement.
{"formula": "Ra2HgSb2", "space_group": "Ibam", "property": "electric field gradients and quadrupole couplings", "method": {"name": "r²SCAN+rVV10", "program": "dft", "known_error": "These runs use's own PAW data, which differ from the ground state's."}, "notes": ["The gradients are for atoms at rest. Vzz is the tensor's principal value of largest size. A coupling is the size of eQVzz/h, for the isotope's tabulated quadrupole moment Q (Stone, IAEA, INDC(NDS)-0833, 2021).", "Spin–orbit coupling is left out, which can move the gradients at and beside Hg and Sb. In our tests it moved some heavy elements' by next to nothing, and Bi's in Bi₂Se₃ by over half.", "We haven't compared a gradient at Ra and Hg with measurement, so the known error doesn't cover it.", "The remaining notes are on the crystal's structure and ground state.", "Nearly all the compounds of Ra from which the hull is built are copies of like elements' compounds, so a missing competing phase is likelier than usual.", "The ground state's two gaps alone don't show whether spin–orbit coupling has inverted the bands.", "With spin–orbit coupling a gap in r²SCAN+rVV10 is usually too narrow, unless the bands are inverted, so it needn't be nearer the real one than the gap without."], "caution": "Some of these results are doubtful; see the notes after them.", "values": {"sites": {"Ra": {"Vzz_1e21_V_per_m2": 9.66, "asymmetry": 0.89}, "Hg": {"Vzz_1e21_V_per_m2": 3.19, "asymmetry": 0.32, "Vzz_axis": "along c", "isotope": "201Hg", "quadrupole_coupling_size_MHz": 29.8, "highest_NQR_line_MHz": 15.2}, "Sb": {"Vzz_1e21_V_per_m2": -22.8, "asymmetry": 0.17, "isotope": "121Sb", "quadrupole_coupling_size_MHz": 299, "highest_NQR_line_MHz": 89.3}}}, "structure": {"cell": {"a": 7.471, "b": 14.706, "c": 7.326}, "sites": [["Ra", "8j", 0.2042, 0.3635, 0], ["Hg", "4a", 0, 0, 0.25], ["Sb", "8j", 0.2137, 0.1144, 0]], "relaxed_in": "r²SCAN+rVV10", "starting_structure": "a guess, made by putting other elements into another crystal's structure, with its cell estimated from like compounds, by learned potentials and a fit to DFT's volumes"}, "ground_state": {"method": "r²SCAN+rVV10", "program": "dft", "energy_above_hull_meV_per_atom": 0, "magnetic_order": "none"}, "notes_on_the_results": {"notes": ["Where the asymmetry is near 1, Vzz's sign and axis say little.", "The remaining notes are on the crystal's structure and ground state.", "In r²SCAN+rVV10, a gap as narrow as this crystal's is often half the real one, or less."]}, "run_times": {"this_property": ["r²SCAN+rVV10 single point with electric field gradients (10 atoms, 96 k-points): 40 s on 4 vCPUs (Intel Xeon)."]}}